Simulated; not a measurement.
{"material": "amorphous Ge₅₄Ti₄₀Hf₆ oxide", "family": "optical oxide films and glasses", "design": {"base": "Ge", "second": "Ti", "second_percent": 40, "third": "Hf", "third_percent": 6, "fourth": null, "fourth_percent": 0}, "nominal_atomic_percent": {"Ge": 18.0, "Hf": 2.0, "O": 66.67, "Ti": 13.33}, "method": "One cell of this glass, which learned potentials quenched from the melt and DFT then relaxed. One cell's values scatter about the glass's. Springs kept the hot anions from pairing. So fast a quench leaves more disorder than a real glass has, and the composition may really crystallise or unmix. VASP then calculated the cells in r²SCAN+rVV10 at one k-point, without spin. A cell counts as relaxed if no force is over 0.15 eV/Å. A learned potential proposes how the ions follow a strain or a field, and directions in which it slides are pinned. That can leave one cell's modulus a fifth too high. The moduli are Voigt's averages, an upper bound. Neighbours are counted within 1.32 times the cation's usual distance to its three nearest anions, and their means are over the cations. The mean bond length averages each kind of bond's median. The formation energy is from the elements' crystals and molecules, whose runs had their own cutoff and k-meshes, with no correction. The electrons' responses are plain r²SCAN's. The spectrum is of independent electrons on a finer mesh, with the empty bands raised by HSE06's shift. Tauc's line is fitted where α is 30,000 to 200,000 per cm, and no gap is given where it ends well below the cells' lowest transitions. The index is at 633 nm, from ε∞ in a finite field, with that spectrum's dispersion.", "check_against_measurements": {"summary": "Against measurements on dense films and bulk glasses of oxides and oxynitrides, this method's mean error, and its root-mean-square error in a change, were: density 1% low and 5% (45 cases); Young's modulus 18% low and 21% (29 cases); index 1% high and 3% (34 cases); dielectric constant κ 3% low and 37% (76 cases); Tauc gap 13% low and 23% (31 cases, and 1 with no value). Over amorphous materials of all sorts, they were 1% high and 2% for 50 bond lengths, and 1% high and 13% for 53 coordination numbers. No formation energy or thermal conductivity was compared.", "properties": {"density": {"bar": "met", "least_change_taken_as_resolved": "12%"}, "Young's modulus": {"bar": "missed, with an error in a change of 21% (23% among films), against a bar of 11% and 64% for predicting no change", "least_change_taken_as_resolved": "26%"}, "refractive index": {"bar": "missed, with an error in a change of 4.1% among films, against a bar of 3.5% and 19% for predicting no change", "least_change_taken_as_resolved": "7%"}, "dielectric constant κ": {"bar": "missed, with an error in a change of 37% (45% among films), against a bar of 15% and 90% for predicting no change", "least_change_taken_as_resolved": "57%"}, "Tauc gap": {"bar": "missed, with an error in a change of 23%, against a bar of 9% and 39% for predicting no change", "least_change_taken_as_resolved": "26%"}, "mean bond length": {"bar": "missed, with an error in a change of 2.7% among films, against a bar of 2% and 22% for predicting no change", "least_change_taken_as_resolved": "4%"}, "mean coordination number": {"bar": "missed, with an error in a change of 13% (15% among films), against a bar of 10% and 69% for predicting no change", "least_change_taken_as_resolved": "17%"}}}, "atoms_in_the_cell": {"Ge": 18, "Hf": 2, "O": 66, "Ti": 13}, "density_g_per_cm3": 3.821, "youngs_modulus_gpa": 49.126, "mean_coordination": 4.606, "mean_bond_length_angstrom": 1.809, "formation_energy_ev_per_atom": -2.444, "bulk_modulus_gpa": 38.115, "shear_modulus_gpa": 19.112, "failures": [], "structure_from_the_learned_potential": {"cubic_cell_side_angstrom": 11.305, "positions_angstrom": {"Ge": [[4.22, 8.059, 1.371], [9.753, 4.098, 8.729], [7.922, 6.471, 9.159], [8.606, 3.71, 5.836], [5.513, 5.384, 2.045], [2.154, 2.933, 6.207], [5.047, 5.635, 8.104], [2.123, 1.244, 8.625], [1.136, 5.192, 8.326], [10.853, 0.547, 1.459], [1.438, 7.383, 2.702], [5.869, 10.668, 0.684], [0.639, 9.662, 8.94], [0.427, 2.885, 10.694], [3.273, 9.289, 6.708], [8.921, 10.512, 5.364], [5.915, 5.202, 5.208], [10.669, 7.226, 7.502]], "Hf": [[8.353, 6.522, 1.143], [3.39, 4.098, 10.779]], "O": [[4.535, 8.239, 6.134], [10.779, 3.673, 2.54], [6.079, 0.557, 1.937], [4.504, 9.752, 1.252], [10.628, 5.308, 7.521], [7.362, 9.803, 0.461], [9.431, 8.241, 0.5], [9.966, 5.501, 0.846], [4.692, 5.235, 6.441], [0.067, 4.362, 9.528], [1.316, 4.068, 0.464], [8.933, 3.187, 7.491], [4.177, 4.901, 1.056], [3.596, 10.973, 6.39], [1.978, 8.933, 5.611], [3.587, 7.562, 11.129], [7.488, 7.238, 10.645], [1.077, 0.016, 9.252], [10.454, 7.428, 5.74], [8.736, 7.099, 3.045], [5.098, 4.964, 3.69], [11.162, 9.064, 7.464], [8.361, 0.008, 9.697], [10.635, 10.485, 5.109], [8.71, 11.226, 6.931], [2.086, 4.44, 7.109], [4.768, 4.377, 9.282], [8.582, 4.936, 9.693], [8.221, 8.844, 5.396], [9.274, 7.437, 8.548], [3.108, 7.844, 2.704], [5.844, 9.642, 3.979], [1.297, 1.732, 7.17], [2.335, 5.581, 9.663], [7.379, 9.233, 8.885], [1.139, 5.717, 3.114], [1.243, 3.032, 4.752], [1.226, 8.569, 10.225], [0.577, 1.477, 0.402], [4.198, 7.093, 8.521], [9.037, 5.301, 5.258], [1.903, 2.647, 9.712], [8.174, 11.292, 4.014], [6.879, 3.776, 5.581], [7.12, 4.99, 1.562], [10.384, 9.649, 10.013], [10.009, 2.58, 9.99], [6.768, 6.793, 5.129], [0.377, 8.456, 3.542], [5.458, 11.249, 10.399], [9.493, 2.555, 4.907], [4.233, 2.346, 10.988], [9.209, 0.94, 0.983], [6.24, 10.2, 6.647], [0.717, 7.221, 1.087], [6.204, 1.166, 7.965], [1.063, 6.942, 8.068], [5.659, 7.164, 1.821], [0.077, 10.206, 1.297], [7.001, 2.259, 10.501], [6.749, 6.126, 7.938], [3.814, 2.474, 6.091], [2.589, 9.157, 8.337], [11.19, 0.97, 3.098], [3.843, 1.223, 8.506], [5.677, 1.053, 4.948]], "Ti": [[6.156, 8.77, 5.508], [0.253, 8.963, 5.271], [5.343, 1.629, 9.796], [11.016, 2.558, 3.909], [0.217, 5.058, 1.649], [4.806, 1.005, 6.574], [8.575, 1.495, 10.675], [7.307, 10.909, 8.015], [6.393, 0.063, 3.672], [8.424, 9.335, 10.342], [2.756, 7.479, 9.541], [11.139, 8.746, 0.301], [8.699, 7.006, 4.782]]}}, "structure_relaxed_by_dft": {"cubic_cell_side_angstrom": 11.325, "positions_angstrom": {"Ge": [[4.214, 8.087, 1.371], [9.763, 4.105, 8.769], [7.928, 6.496, 9.172], [8.609, 3.715, 5.86], [5.531, 5.419, 2.034], [2.152, 2.943, 6.219], [5.039, 5.657, 8.107], [2.124, 1.249, 8.648], [1.131, 5.204, 8.353], [10.862, 0.558, 1.465], [1.427, 7.406, 2.706], [5.887, 10.686, 0.689], [0.635, 9.68, 8.951], [0.425, 2.904, 10.722], [3.282, 9.288, 6.72], [8.946, 10.518, 5.381], [5.919, 5.216, 5.212], [10.691, 7.237, 7.511]], "Hf": [[8.406, 6.53, 1.127], [3.398, 4.111, 10.793]], "O": [[4.546, 8.244, 6.128], [10.81, 3.647, 2.538], [6.113, 0.549, 1.947], [4.502, 9.782, 1.231], [10.652, 5.315, 7.555], [7.379, 9.811, 0.467], [9.453, 8.258, 0.498], [10.013, 5.501, 0.838], [4.687, 5.264, 6.438], [0.063, 4.38, 9.573], [1.338, 4.085, 0.474], [8.932, 3.205, 7.52], [4.195, 4.941, 1.035], [3.641, 10.973, 6.424], [1.987, 8.947, 5.613], [3.574, 7.573, 11.152], [7.509, 7.261, 10.668], [1.08, 0.014, 9.273], [10.475, 7.442, 5.744], [8.774, 7.084, 3.043], [5.126, 4.973, 3.679], [11.179, 9.076, 7.473], [8.375, 11.32, 9.709], [10.665, 10.508, 5.136], [8.724, 11.22, 6.958], [2.104, 4.427, 7.161], [4.752, 4.392, 9.281], [8.593, 4.964, 9.724], [8.241, 8.851, 5.384], [9.283, 7.452, 8.545], [3.091, 7.892, 2.704], [5.871, 9.66, 3.974], [1.306, 1.719, 7.174], [2.331, 5.6, 9.694], [7.384, 9.233, 8.916], [1.147, 5.732, 3.121], [1.225, 3.063, 4.77], [1.216, 8.575, 10.233], [0.572, 1.504, 0.426], [4.193, 7.119, 8.526], [9.049, 5.313, 5.296], [1.904, 2.654, 9.736], [8.198, 11.309, 4.031], [6.877, 3.784, 5.602], [7.141, 5.027, 1.544], [10.397, 9.664, 10.027], [10.019, 2.58, 10.001], [6.788, 6.805, 5.125], [0.347, 8.465, 3.548], [5.485, 11.272, 10.417], [9.497, 2.559, 4.924], [4.254, 2.358, 11.002], [9.215, 0.928, 0.969], [6.289, 10.162, 6.661], [0.718, 7.252, 1.085], [6.208, 1.139, 7.969], [1.071, 6.954, 8.07], [5.657, 7.202, 1.837], [0.078, 10.234, 1.289], [7.019, 2.269, 10.493], [6.748, 6.143, 7.954], [3.818, 2.489, 6.087], [2.584, 9.172, 8.347], [11.183, 0.958, 3.119], [3.848, 1.236, 8.527], [5.712, 1.042, 4.991]], "Ti": [[6.172, 8.766, 5.499], [0.258, 8.978, 5.279], [5.357, 1.632, 9.812], [11.023, 2.552, 3.93], [0.23, 5.044, 1.668], [4.805, 1.021, 6.59], [8.586, 1.488, 10.675], [7.31, 10.902, 8.032], [6.416, 0.062, 3.689], [8.44, 9.351, 10.367], [2.751, 7.492, 9.559], [11.166, 8.767, 0.3], [8.723, 7.012, 4.783]]}}, "run_times": ["melt and quench on the learned potential PET-MAD-S 1.6 (with VASP's single points, to correct its pressure), 6 runs (99 to 102 atoms): 8,041 to 10,287 s each on 4 vCPUs (AMD EPYC).", "r²SCAN+rVV10 relaxation in VASP, 6 runs (99 to 102 atoms): 763 to 4,233 s each on 16 vCPUs (AMD EPYC).", "r²SCAN response to a field in VASP, 4 runs (99 to 102 atoms): 1,202 to 3,939 s each on 16 vCPUs (AMD EPYC, Intel Xeon).", "r²SCAN response to a field in VASP (again, by damped steps, as the Born charges had missed their sum rule), 2 runs (99 to 102 atoms): 2,443 to 3,836 s each on 16 vCPUs (AMD EPYC, Intel Xeon).", "r²SCAN+rVV10 force constants in VASP, 4 runs (99 to 102 atoms): 997 to 1,540 s each on 16 vCPUs (AMD EPYC, Intel Xeon).", "r²SCAN+rVV10 elastic constants in VASP, 6 runs (99 to 102 atoms): 2,394 to 4,674 s each on 16 vCPUs (AMD EPYC, Intel Xeon).", "HSE06 levels in VASP, 4 runs (99 to 102 atoms): 327 to 402 s each on 16 vCPUs (AMD EPYC, Intel Xeon).", "r²SCAN optical spectrum in VASP, 4 runs (99 to 102 atoms): 929 to 1,216 s each on 16 vCPUs (AMD EPYC)."]}